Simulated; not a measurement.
{"formula": "Ni5RuPt4", "space_group": "P4/mmm", "property": "Bader charges", "method": {"name": "r²SCAN, with Bader's analysis of the density", "program": "our DFT code", "known_error": "In our tests on over 100 crystals, our DFT code's and VASP's mean charges of an element differed by 0.01 e in the median, and by about 0.3 e at most, in perchlorates, where our DFT code's match a calculation with all the electrons."}, "notes": ["Sites are numbered by element in the order of the structure's list, and are given only where an element's atoms differ by 0.05 e or more.", "A Bader charge is not an oxidation state: in a salt it's usually smaller, and in an alloy it also counts how the atoms share the space.", "Our own script averages the atoms' charges, and gives any maximum of the density on a bond between two like atoms of a non-metal or metalloid to those atoms.", "Electrons between the atoms, as in an electride, count as an atom's unless the density has a maximum there.", "The values leave out spin–orbit coupling.", "The remaining notes are on the crystal's structure and ground state.", "r²SCAN can give a metal moments that are too large, or that the real one lacks, and can choose the wrong order."], "caution": "The crystal's structure or ground state is in some doubt; see the notes after the results.", "structure": {"cell": {"a": 2.684, "c": 17.858}, "sites": [["Ni", "1a", 0, 0, 0], ["Ni", "2g", 0, 0, 0.2022], ["Ni", "2g", 0, 0, 0.4055], ["Ru", "1d", 0.5, 0.5, 0.5], ["Pt", "2h", 0.5, 0.5, 0.1014], ["Pt", "2h", 0.5, 0.5, 0.3033]], "relaxed_in": "r²SCAN", "starting_structure": "a calculated one from the Alexandria database"}, "values": {"mean_charges_e": {"Ni": 0.34, "Ru": -0.01, "Pt": -0.42}, "charges_of_unlike_sites_e": {"Ni1": 0.42, "Ni2": 0.44, "Ni3": 0.2}, "mean_basin_volumes_Å3": {"Ni": 9.9, "Ru": 14.1, "Pt": 16.2}}, "ground_state": {"method": "r²SCAN", "program": "our DFT code", "energy_above_hull_meV_per_atom": 50, "magnetic_order": "ferromagnetic", "kind_of_order_is_decided_in_this_method": false}, "notes_on_the_results": {"notes": ["The remaining notes are on the crystal's structure and ground state.", "The magnetic order is undecided, since the lowest states are too close to rank with confidence."]}, "run_times": {"this_property": ["Our DFT code, r²SCAN single point with Bader charges (10 atoms, 676 k-points, spin-polarised): 99 s on 4 vCPUs (AMD EPYC)."]}}